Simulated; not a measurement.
{"formula": "CsInCl4", "space_group": "I4_1/a", "property": "orbital make-up of the electronic states", "method": {"name": "r²SCAN+rVV10, with Löwdin's projections of the states", "program": "our DFT code", "known_error": "In our tests on 61 crystals, our DFT code and VASP agreed within 0.05 eV on a centre and 1 point on a share nine times in ten, but another choice of orbitals often changes a share by 10 to 60% of itself, and typically moves a centre by 0.1 eV, or by 0.3 for an early metal's d and 0.7 for a metal's p."}, "notes": ["Our DFT code projects the states on free atoms' orbitals, made orthogonal by Löwdin's method, and our own script averages over energy, so counts and shares are approximate.", "A shell's centre is the mean energy of the middle 80% of its filled states, over all its element's atoms, and its marks are the means around their 10% and 90% points. Its count includes its share of the bonds, so a formally empty shell has one too.", "Energies are from the valence-band top, and states are counted down to −17 eV. A shell may have gaps between its marks, so its centre is a mean and needn't be a level. Weight in a distant band can pull a mark far out, and the centre too.", "The shares of the highest filled and the lowest empty state are means over any states that are degenerate with them. Those within 0.3 eV can differ, since a flatter band nearby can outweigh that state.", "The rest of the states lies in shells that aren't named, such as most elements' outer s, or in no orbital, as between the atoms. Most metals' empty p shells aren't projected on, so their neighbours' counts and shares take in part of that weight.", "The empty d shell of Cs isn't projected on, so the other atoms' shares take in part of that weight.", "These states are calculated without spin–orbit coupling, which would split Cs 5p and In 5p.", "The remaining notes are on the crystal's structure and ground state.", "The gap of a halide in r²SCAN+rVV10 is typically 25 to 35% too narrow, by our tests."], "values": {"filled_shells": {"Cs 5p": {"electrons_per_atom": 6.0, "centre_eV": -5.44, "lower_mark_eV": -5.5, "upper_mark_eV": -4.9}, "In 5s": {"electrons_per_atom": 0.8, "centre_eV": -5.75, "lower_mark_eV": -13.6, "upper_mark_eV": -3.8}, "In 5p": {"electrons_per_atom": 1.3, "centre_eV": null, "lower_mark_eV": null, "upper_mark_eV": -1.6}, "Cl 3p": {"electrons_per_atom": 5.5, "centre_eV": -0.85, "lower_mark_eV": -2.6, "upper_mark_eV": -0.1}}, "shares_within_0.3_eV_of_the_valence_band_top_percent": {"Cl 3p": 98, "the rest": 1}, "shares_within_0.3_eV_of_the_conduction_band_bottom_percent": {"In 5s": 43, "Cl 3p": 27, "the rest": 29}, "shares_of_the_highest_filled_state_percent": {"Cl 3p": 99, "the rest": 1}, "shares_of_the_lowest_empty_state_percent": {"In 5s": 39, "Cl 3p": 24, "the rest": 37}}, "structure": {"origin_choice": 2, "cell": {"a": 7.247, "c": 15.784}, "sites": [["Cs", "4a", 0, 0.25, 0.125], ["In", "4b", 0, 0.25, 0.625], ["Cl", "16f", 0.1527, 0.0249, 0.7095]], "relaxed_in": "r²SCAN+rVV10", "starting_structure": "a calculated one from the Open Quantum Materials Database"}, "ground_state": {"method": "r²SCAN+rVV10", "program": "our DFT code", "energy_above_hull_meV_per_atom": 64, "magnetic_order": "none"}, "notes_on_the_results": {"notes": ["Part of In 5p lies far down, among the s bands, which pull its lower mark down to −14.0 eV, and can pull its centre too, which comes out at −5.77 eV, so neither is given as a value.", "The highest energy at which Cs 5p holds most of the states is −5.33 eV, and the next band begins 1.15 eV above that.", "The remaining notes are on the crystal's structure and ground state.", "Another structure of this formula, one built by analogy with a form of CsInI₄, in space group P2_1/c, lies 9 meV per atom below the crystal."]}, "run_times": {"this_property": ["Our DFT code, r²SCAN+rVV10 single point with density of states (12 atoms, 4×4×4 k-mesh, 9×9×9 k-mesh for the density of states): 20 s on 16 vCPUs (AMD EPYC)."]}}